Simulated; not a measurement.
{"formula": "Sr6Co5O15", "space_group": "C2", "property": "orbital make-up of the electronic states", "method": {"name": "r²SCAN+U (U = 2.3 eV on Co), with Löwdin's projections of the states", "program": "our DFT code", "known_error": "In our tests on eleven compounds of Cr to Ni, VASP's U, which acts on other orbitals than our DFT code's, gave the d states 1 to 9 points more of the valence edge, in one made the lowest empty state another band's, and moved the d states' centre up by up to 0.4 eV and the anion's p down by up to 0.6 in the five where those were compared, while another choice of orbitals often changes a share by 10 to 60% of itself."}, "notes": ["Our DFT code projects the states on free atoms' orbitals, made orthogonal by Löwdin's method, and our own script averages over energy, so counts and shares are approximate.", "A shell's centre is the mean energy of the middle 80% of its filled states, over all its element's atoms, and its marks are the means around their 10% and 90% points. Its count includes its share of the bonds, so a formally empty shell has one too.", "What a shell has below the lowest energy that is counted, as in the 2s bands of N, O and F, is left out, so its count can be short.", "Energies are from the valence-band top, and states are counted down to −12 eV. A shell may have gaps between its marks, so its centre is a mean and needn't be a level. Weight in a distant band can pull a mark far out, and the centre too.", "The U lowers the filled states of the shell that it acts on and raises the empty ones, so these figures depend on its size.", "The shares of the highest filled and the lowest empty state are means over any states that are degenerate with them. Those within 0.3 eV can differ, since a flatter band nearby can outweigh that state.", "The rest of the states lies in shells that aren't named, such as most elements' outer s, or in no orbital, as between the atoms. Most metals' empty p shells aren't projected on, so their neighbours' counts and shares take in part of that weight.", "The empty d shell of Sr is projected on for the shares, and not for the counts.", "The d shell of Sr is wide enough to take in part of the neighbours' states, so its weight in the filled states can be too high.", "The remaining notes are on the crystal's structure and ground state.", "In our tests on oxides, the gap in r²SCAN with a U missed measured ones by 0.5 eV on average, and was about as often too wide as too narrow.", "r²SCAN+U can choose the wrong magnetic order, or give one to a crystal that really has none.", "With a U, an order of the d orbitals can distort a crystal far more than it really does."], "caution": "The crystal's structure or ground state is in some doubt; see the notes after the results.", "values": {"filled_shells": {"Co 3d": {"electrons_per_atom": 7.0, "centre_eV": -3.02, "lower_mark_eV": -5.6, "upper_mark_eV": -0.4}, "O 2p": {"electrons_per_atom": 5.1, "centre_eV": -2.67, "lower_mark_eV": -5.0, "upper_mark_eV": -0.8}}, "shares_within_0.3_eV_of_the_valence_band_top_percent": {"Co 3d": 57, "O 2p": 39, "Sr 4d": 3, "the rest": 2}, "shares_within_0.3_eV_of_the_conduction_band_bottom_percent": {"Co 3d": 65, "O 2p": 30, "Sr 4d": 2, "the rest": 2}, "shares_of_the_highest_filled_state_percent": {"O 2p": 48, "Co 3d": 47, "Sr 4d": 3, "the rest": 2}, "shares_of_the_lowest_empty_state_percent": {"Co 3d": 67, "O 2p": 28, "Sr 4d": 2, "the rest": 2}, "other_spins_edge_below_the_valence_band_top_eV": 0.01, "other_spins_edge_above_the_conduction_band_bottom_eV": 0.38, "top_and_bottom_have_opposite_spins": false}, "structure": {"cell": {"a": 9.965, "b": 9.523, "c": 6.892, "beta": 93.07}, "sites": [["Sr", "2a", 0, 0, 0], ["Sr", "2b", 0, 0.8281, 0.5], ["Sr", "4c", 0.1531, 0.2977, 0.8125], ["Sr", "4c", 0.1815, 0.4617, 0.3575], ["Co", "2a", 0, 0.6371, 0], ["Co", "4c", 0.0984, 0.1423, 0.4008], ["Co", "4c", 0.2036, 0.6414, 0.7998], ["O", "2b", 0, 0.2971, 0.5], ["O", "4c", 0.0408, 0.5372, 0.78], ["O", "4c", 0.077, 0.064, 0.6544], ["O", "4c", 0.0819, 0.7832, 0.8515], ["O", "4c", 0.1231, 0.2301, 0.1557], ["O", "4c", 0.1891, 0.6048, 0.059], ["O", "4c", 0.193, 0.99, 0.2865], ["O", "4c", 0.2218, 0.7085, 0.5404]], "relaxed_in": "r²SCAN+U (U = 2.3 eV on Co)", "starting_structure": "a calculated one from the Materials Project"}, "ground_state": {"method": "r²SCAN+U", "program": "our DFT code", "energy_above_hull_meV_per_atom": 0, "magnetic_order": "ferrimagnetic", "kind_of_order_is_decided_in_this_method": false}, "notes_on_the_results": {"notes": ["The remaining notes are on the crystal's structure and ground state.", "The crystal's relaxation began in space group R32 with 26 atoms in the primitive cell, and didn't keep that symmetry.", "The magnetic order is undecided, since the lowest states are too close to rank with confidence.", "The electrons with a U may settle in several states, and this is the lowest that a search found in this cell."]}, "run_times": {"this_property": ["Our DFT code, r²SCAN+U single point with density of states, 2 runs (26 atoms, 4×4×4 k-mesh, 8×8×8 k-mesh for the density of states, spin-polarised): 5.1 to 5.2 min each on 16 vCPUs (AMD EPYC).", "Of these, the runs added for the analysis of the shells (methods run: r²SCAN+U) used 83 vCPU-minutes.", "Of these, the runs added for the analysis of the band edges (methods run: r²SCAN+U) used 82 vCPU-minutes.", "A calculation may also rest on runs that weren't added for it."]}}